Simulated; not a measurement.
{"formula": "MgPd5Sb", "space_group": "P4/mmm", "property": "optical response and colour of a metal", "method": {"name": "r²SCAN", "program": "dft", "known_error": "In our tests on 21 metals, its reflectance near 633 nm missed the measured one by 4 percentage points in the median, but by 19 to 28 in copper, TiN and AuAl₂, and in an earlier test by 38 in VN."}, "notes": ["The spectrum is that of independent particles, without local fields or spin–orbit coupling. The free electrons' damping isn't calculated, but taken as 0.1 eV. The transitions between bands are smeared by 0.1 eV, and their lifetimes, which would smooth peaks and dips, are left out.", "A reflectance is a flat surface's at normal incidence, and the colour is that of its mirror reflection in daylight. They and ε are means over polarisations. The film is free-standing and has that mean ε, and the sunlight is AM1.5G. The sphere is far smaller than the wavelength, and a value for a range is a mean over photon energy.", "The lowest plasmon is taken as the first energy at which ε₁ rises through zero with an ε₂ under 2, or under 5 if that zero is sharp."], "structure": {"cell": {"a": 4.017, "c": 7.308}, "sites": [["Mg", "1a", 0, 0, 0], ["Pd", "1c", 0.5, 0.5, 0], ["Pd", "4i", 0, 0.5, 0.2659], ["Sb", "1d", 0.5, 0.5, 0.5]], "relaxed_in": "r²SCAN", "starting_structure": "a calculated one, made by putting other elements into a structure from the Materials Project or the Crystallography Open Database and relaxing it with the learned potential PET-OMat"}, "values": {"unscreened_plasma_energy_of_free_electrons_eV": 4.81, "least_unscreened_plasma_energy_over_polarisations_eV": 4.47, "polarisation_of_plasmon_and_onset": "along c", "lowest_plasmon_eV": null, "interband_onset_eV": null, "reflectance_percent": {"450 nm": 61, "550 nm": 60, "633 nm": 63, "650 nm": 64}, "permittivity_at_633_nm": {"ε1": -8.0, "ε2": 21}, "interband_ε2": {"0.5 eV": 30, "0.75 eV": 22, "1 eV": 27, "1.25 eV": 47, "1.5 eV": 34, "2 eV": 20, "3 eV": 10, "5 eV": 5.2}, "plasmonic_quality_−ε1/ε2_at_633_nm": 0.38, "colour_CIELAB": {"L*": 82, "a*": 1, "b*": 0, "C*": 1}, "sunlight_absorbed_by_an_opaque_piece_percent": 37, "daylight_through_a_10_nm_film_percent": 22, "width_of_hyperbolic_range_eV": 0.0, "absorption_of_a_small_sphere_in_water_um2_per_um3": {"400 to 700 nm": 17, "700 to 1350 nm": 3.9}, "mean_interband_ε2_from_800_to_2500_nm": 31}, "ground_state": {"method": "r²SCAN", "program": "dft", "energy_above_hull_meV_per_atom": 0, "magnetic_order": "none"}, "notes_on_the_results": {"notes": ["The free electrons' plasma energy is 4.81 eV (4.5 across c and 5.4 along c). The plasmon is given for light polarised along c, where the crystal conducts best. That polarisation's ε₁ first rises through zero at 0.91 eV, but with an ε₂ of 22 that is too damped to count as a plasmon. That polarisation has no plasmon up to 24 eV.", "Up to 8 eV, the mean ε₂ of the transitions between bands has a local peak of 47 at 1.2 eV. For light polarised along c, the ε₂ of the transitions between bands is already over 1 at 0.3 eV, the lowest energy that is looked at, so no onset is given.", "At 633 nm, depending on the polarisation, it reflects 62% across c and 65% along c, a contrast of 3 points.", "The absorption of a small sphere of it in water has no strong, clear peak between 0.5 and 5 eV, but rises to 80 μm² per μm³ by 5 eV. The sphere's plasmon needs ε₁ near −3.5 and a small ε₂.", "From 7.21 eV to 8 eV, the highest that is looked at, ε₁ is negative for one polarisation and positive for another, and that is the widest of several such stretches. But to count as hyperbolic it has to be larger in size than ε₂ in both, and no such range is 0.05 eV wide. Within that stretch it comes nearest at 7.80 eV, where ε is 0.54 + 2.7i across c and −0.56 + 2.8i along c."]}, "run_times": {"this_property": ["r²SCAN single point with independent-particle optics (7 atoms, 486 k-points, 119 bands, k·p interpolation between the k-points): 1.8 min on 4 vCPUs (AMD EPYC)."]}}